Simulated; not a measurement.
{"formula": "LaCuMnSe3", "space_group": "P2_1/m", "property": "surface energy and band edges", "of": {"face": "(0 0 1)", "termination": "Se, with MnSe at 0.17 Å beneath it as cut"}, "method": {"name": "r²SCAN on a slab, with HSE06 for the band edges that are marked so", "program": "dft", "known_error": "Magnets with a gap are untested, and on ten faces of other crystals ionisation energies were on average 0.8 eV too low in r²SCAN and 0.4 eV off in HSE06, and up to 1.7 and 1.1 too low."}, "notes": ["The slab was started in the crystal's magnetic order, and no other was tried at the face.", "The moments are sizes, for each element's outermost atoms, however deep those lie. Each is within a sphere whose radius is about 0.4 of its atom's shortest bond, so a change in that bond at the face changes the value by that alone.", "The cut breaks 6.2 La–Se (3.23 Å) and 6.2 Mn–Se (2.65 Å) bonds per nm², for the two new faces together.", "The slab's atoms weren't shaken in DFT, so any distortion that orders the orbitals at the face may have been missed. In our tests with a U on six faces whose ions have a choice of orbitals, shaking lowered two surface energies, by 12 and 23%.", "The slab is bare and stoichiometric. A learned potential (PET-OMat) chose its cut and starting positions, from which r²SCAN relaxed it, with its middle held. A reconstruction may have been missed.", "The remaining notes are on the crystal's structure and ground state.", "r²SCAN can choose the wrong magnetic order, or give one to a crystal that really has none."], "caution": "The crystal's structure or ground state is in some doubt; see the notes after the results.", "values": {"surface_energy_J_per_m2": 0.38, "ionisation_energy_eV": 5.27, "electron_affinity_eV": 4.26, "ionisation_energy_hse06_eV": 5.7, "electron_affinity_hse06_eV": 4.16, "gap_at_face_eV": 1.01, "tensile_surface_stress_averaged_over_directions_N_per_m": 2.1, "outer_atoms_move_out_from_slab_middle_A": {"Se": 0.06}, "moment_within_spheres_of_topmost_atoms_μB": {"Mn": 4.4}, "their_moment_within_spheres_in_the_crystal_μB": {"Mn": 4.4}}, "structure": {"cell": {"a": 7.999, "b": 4.011, "c": 8.756, "beta": 103.53}, "sites": [["La", "2e", 0.1911, 0.25, 0.244], ["Cu", "2e", 0.0772, 0.25, 0.5791], ["Mn", "2e", 0.6646, 0.25, 0.1546], ["Se", "2e", 0.1014, 0.25, 0.8641], ["Se", "2e", 0.5657, 0.25, 0.8433], ["Se", "2e", 0.7589, 0.25, 0.4765]], "relaxed_in": "r²SCAN", "starting_structure": "a calculated one from the Alexandria database", "slab": {"atoms": 72, "thickness_A": 25.5, "surface_cell": {"a": 8.0, "b": 8.02, "gamma": 90.0}}}, "ground_state": {"method": "r²SCAN", "program": "dft", "energy_above_hull_meV_per_atom": 24, "magnetic_order": "antiferromagnetic"}, "notes_on_the_results": {"notes": ["The remaining notes are on the crystal's structure and ground state.", "Without a U, the gap in r²SCAN of a compound with moments on an open d shell can be several times too narrow."]}, "run_times": {"this_property": ["The learned potential PET-OMat, first guess at the structure, which DFT may not use (24 atoms): 6 s on 4 vCPUs (AMD EPYC).", "The learned potential PET-OMat, screening and relaxations of candidate slabs, 3 runs (at most 96 atoms): from 82 s (1 face) to 5.0 min (13 faces) on 16 vCPUs (Intel Xeon), summing to 8.7 min.", "r²SCAN relaxation in a fixed cell, 6 runs (spin-polarised, cell with vacuum): from 45 s (48 atoms, 4 k-points, 6 steps) to 5.8 min (72 atoms, 6 k-points, 7 steps) on 16 vCPUs (Intel Xeon), summing to 11 min.", "r²SCAN single point, 12 runs (spin-polarised): from 12 s (24 atoms, 3×3×3 k-mesh) to 7.3 min (72 atoms, 12 k-points, cell with vacuum) on 16 vCPUs (Intel Xeon), summing to 18 min.", "r²SCAN single point with band energies, 4 runs (spin-polarised): from 12 s (24 atoms, 18 k-points, bands at 1 k-point) to 6.7 min (72 atoms, 12 k-points, bands at 17 k-points, cell with vacuum) on 16 vCPUs (Intel Xeon), summing to 15 min.", "HSE06 single point (24 atoms, 18 k-points, spin-polarised): 63 s on 32 vCPUs (Intel Xeon).", "HSE06 single point, 3 runs (48 atoms, 4 k-points, spin-polarised, cell with vacuum): 6.2 to 19 min each on 16 vCPUs (Intel Xeon), summing to 31 min.", "Together these used 23 vCPU-hours.", "These runs were for 3 cuts of its faces together."]}}